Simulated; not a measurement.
{"formula": "In2TeS4", "space_group": "I4/m", "property": "shifts of the vibrations at Γ with pressure", "method": {"name": "harmonic modes at Γ, from force constants by displacements in r²SCAN+rVV10, in cells with 2% less and more volume, with the shape and atoms relaxed", "program": "The DFT code, with our own scripts for the modes and their slopes", "known_error": "In our tests on 14 insulators without moments, half of 62 measured slopes, all under 10 cm⁻¹ per GPa, were met within 0.4, and nine in ten within 1.1."}, "notes": ["A Grüneisen parameter is −d ln ν/d ln V, and a slope is that times the frequency over the bulk modulus, both at zero pressure and 0 K.", "In our tests, two codes' Grüneisen parameters differed by up to 0.15 for lines above 170 cm⁻¹, and mostly by up to 0.4 for those from 90 to 150, and none under 90 was compared. For a line near 90 cm⁻¹ that pressure softens fast, they were −5.9 and −4.4.", "Polar modes are taken at their transverse frequencies.", "The values leave out spin–orbit coupling.", "The remaining notes are on the crystal's structure and ground state.", "The gap in r²SCAN+rVV10 is typically 20 to 30% too narrow, by our tests."], "values": {"highest_mode_slope_cm-1_per_GPa": 5.1, "highest_mode_gruneisen_parameter": 0.36, "least_gruneisen_parameter_of_modes_from_50_cm-1": -0.6, "modes": [{"frequency_cm-1": 60, "symmetry": "Eg", "allowed_in": "Raman", "gruneisen_parameter": -0.6, "slope_cm-1_per_GPa": -1.4, "kinetic_energy_and_motion": "In 88%"}, {"frequency_cm-1": 97, "symmetry": "Eu", "allowed_in": "infrared", "gruneisen_parameter": 0.4, "slope_cm-1_per_GPa": 1.6, "kinetic_energy_and_motion": "Te 56%, In 32%"}, {"frequency_cm-1": 110, "symmetry": "Au", "allowed_in": "infrared", "gruneisen_parameter": 0.4, "slope_cm-1_per_GPa": 1.6, "kinetic_energy_and_motion": "Te 72%, In 26%"}, {"frequency_cm-1": 150, "symmetry": "Bg", "allowed_in": "Raman", "gruneisen_parameter": 0.1, "slope_cm-1_per_GPa": 0.8, "kinetic_energy_and_motion": "In 74%, S 26%"}, {"frequency_cm-1": 152, "symmetry": "Eu", "allowed_in": "infrared", "gruneisen_parameter": 1.0, "slope_cm-1_per_GPa": 6.1, "kinetic_energy_and_motion": "S 81%, Te 16%"}, {"frequency_cm-1": 217, "symmetry": "Bg", "allowed_in": "Raman", "gruneisen_parameter": 0.5, "slope_cm-1_per_GPa": 4.3, "kinetic_energy_and_motion": "S 90%"}, {"frequency_cm-1": 217, "symmetry": "Ag", "allowed_in": "Raman", "gruneisen_parameter": 1.15, "slope_cm-1_per_GPa": 9.8, "kinetic_energy_and_motion": "S 100%"}, {"frequency_cm-1": 267, "symmetry": "Bu", "allowed_in": "neither Raman nor infrared", "gruneisen_parameter": 0.14, "slope_cm-1_per_GPa": 1.4, "kinetic_energy_and_motion": "S 100%; stretches In–S"}, {"frequency_cm-1": 270, "symmetry": "Eg", "allowed_in": "Raman", "gruneisen_parameter": 0.45, "slope_cm-1_per_GPa": 4.8, "kinetic_energy_and_motion": "S 88%; stretches In–S"}, {"frequency_cm-1": 277, "symmetry": "Au", "allowed_in": "infrared", "gruneisen_parameter": 0.15, "slope_cm-1_per_GPa": 1.7, "kinetic_energy_and_motion": "S 71%, In 27%; stretches In–S"}, {"frequency_cm-1": 279, "symmetry": "Eu", "allowed_in": "infrared", "gruneisen_parameter": 0.66, "slope_cm-1_per_GPa": 7.2, "kinetic_energy_and_motion": "S 81%, In 17%; stretches In–S"}, {"frequency_cm-1": 313, "symmetry": "Ag", "allowed_in": "Raman", "gruneisen_parameter": 0.09, "slope_cm-1_per_GPa": 1.1, "kinetic_energy_and_motion": "S 100%; stretches In–S"}, {"frequency_cm-1": 359, "symmetry": "Bg", "allowed_in": "Raman", "gruneisen_parameter": 0.36, "slope_cm-1_per_GPa": 5.1, "kinetic_energy_and_motion": "S 84%, In 16%; stretches In–S"}], "bulk_modulus_GPa": 25, "percent_change_of_axes_for_1_percent_of_volume": {"a": 0.42, "c": 0.16}}, "structure": {"cell": {"a": 7.276, "c": 6.757}, "sites": [["In", "4d", 0, 0.5, 0.25], ["Te", "2a", 0, 0, 0], ["S", "8h", 0.1811, 0.3242, 0]], "relaxed_in": "r²SCAN+rVV10", "starting_structure": "a calculated one from the Alexandria database"}, "ground_state": {"method": "r²SCAN+rVV10", "program": "dft", "energy_above_hull_meV_per_atom": 48, "magnetic_order": "none"}, "notes_on_the_results": {"notes": ["A separate calculation of its harmonic spectrum, by frozen waves, found no imaginary mode at its own wavevectors."]}, "run_times": {"this_property": ["r²SCAN+rVV10 relaxation in a fixed cell, 5 runs (7 atoms, 6×6×6 k-mesh): from 4 s to 10 s (both of those: 3 steps) on 16 vCPUs (AMD EPYC), summing to 33 s.", "r²SCAN+rVV10 finite-difference Γ-point phonons with their ground state, 3 runs (7 atoms, 96 k-points): 25 to 27 s each on 16 vCPUs (AMD EPYC), summing to 78 s.", "Together these used 30 vCPU-minutes."]}}